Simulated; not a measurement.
{"formula": "GeSe", "space_group": "Pnma", "property": "point defect", "of": {"defect": "Ge on Se's site"}, "method": {"name": "r²SCAN+rVV10 supercell at one k-point, searched from several starting structures in PBEsol, corrected for its size, and set against HSE06's band edges, with the energies of the states that are stable or nearly so from a larger supercell of 96 atoms", "program": "VASP 6.6.1, with our DFT code for the band edges and the permittivity, and pydefect 0.10.1 for the correction", "known_error": "This sort of defect wasn't checked systematically, but donors' levels deeper than 0.1 eV were 0.4 eV from measured ones on average, and anion vacancies' 0.6 eV; formation energies were 0.5 eV off for Schottky and Frenkel pairs, nearly all in halides, and a like calculation of neutral oxygen vacancies was 0.8 eV off; those tests had no larger supercell."}, "notes": ["Charges from 0 to −2 were calculated, in a supercell of 48 atoms whose images lie 9.9 Å apart. There, at one mean-value k-point, away from Γ, VASP relaxed 16 defect structures with PBEsol, and then, with r²SCAN+rVV10, the best at each charge that the defect held. A relaxation stops, often at its first step in the second functional, once it is predicted to gain under 4 meV more in the first or 8 meV in the second, and that gain is counted. One that runs out of steps may have up to 50 meV left. The size correction (after Kumagai and Oba) uses a static permittivity of 17 to 22 by axis.", "Only the nearest neighbours are listed, so longer bonds may be left out.", "The remaining notes are on the crystal's structure and ground state.", "A real form can lie above another if it is made at high pressure or temperature. DFT can also misrank two forms, as r²SCAN puts rutile above anatase, and hcp Co above bcc."], "caution": "Some of these results are doubtful; see the notes after them.", "structure": {"cell": {"a": 10.957, "b": 3.798, "c": 4.547}, "sites": [["Ge", "4c", 0.1242, 0.25, 0.1164], ["Se", "4c", 0.3518, 0.25, 0.9896]], "relaxed_in": "r²SCAN+rVV10", "starting_structure": "a measured one from the Crystallography Open Database"}, "values": {"host_band_gap_eV": 1.36, "stable_charges": [0, -2], "further_charges_may_be_stable": true, "transition_levels": [{"charges": "0/-2", "above_valence_band_eV": 0.54, "below_conduction_band_eV": 0.82}], "formation_energy_with_fermi_level_at_valence_band_top_eV": {"0": 1.88, "-1": 2.45, "-2": 2.96}, "formation_energy_with_fermi_level_in_mid_gap_eV": 1.6, "growth_for_these_energies": {"favours_the_defect": "most", "chemical_potentials_from_elements_at_0_K_eV": {"Ge": 0.0, "Se": -0.45}, "in_equilibrium_with": ["the phases into which the crystal would decompose, in its place", "elemental Ge"]}, "capture_of_a_carrier": {"charge_before": 0, "captures": "electron", "zero_phonon_line_eV": 0.79, "relaxation_energy_eV": 0.17, "mean_phonon_energy_meV": 17, "huang_rhys_factor": 9.6, "classical_barrier_to_nonradiative_capture_eV": 0.57, "emission_peak_if_radiative_eV": 0.62, "emission_width_at_300_K_eV": 0.22}}, "ground_state": {"method": "r²SCAN+rVV10", "program": "our DFT code", "energy_above_hull_meV_per_atom": 29, "magnetic_order": "none"}, "notes_on_the_results": {"notes": ["Aligned by the mean electrostatic potential, HSE06's valence-band top lies 0.13 eV below r²SCAN+rVV10's, and its conduction-band bottom 0.20 eV above r²SCAN+rVV10's, whose gap is 1.02 eV with the supercell's settings. Unless it is said below, a deep level stays put while those edges move, so its depth changes by that edge's shift.", "With r²SCAN+rVV10, VASP also relaxed the states that are stable or nearly so in a larger supercell, of 96 atoms whose images lie 14.2 Å apart, and corrected them likewise. That changed their energies by +0.10 eV at 0, +0.06 eV at −1 and +0.05 eV at −2. The results include those changes, while the structures, the relaxation that follows a capture and any other state's energy are the first cell's. Counting from the valence-band top, the first cell alone gave (0/−2) at 0.56 eV.", "The level (0/−2) takes more than one electron at once, but there the charge −1 lies 0.03 eV higher, so near that a negative U isn't shown.", "At a charge of −2, it has 4 Ge at 2.48 to 2.55 Å, where Se had 3 Ge at 2.56 Å, and one Ge atom has moved 1.0 Å towards the defect's site. At a charge of 0, it has 3 Ge at 2.50 to 2.55 Å, where Se had 3 Ge at 2.56 Å.", "These energies put the crystal 13 meV per atom above its competing phases of other formulas, which is within the functional's error, so it is taken as level with them, which narrows the chemical potentials' range or fixes them.", "At a charge of 0 the defect can capture an electron from the conduction-band bottom, which frees 0.79 eV. The atoms then move, by 3.6 amu^½ Å in mass-weighted distance, and give 0.17 eV to phonons, so the emission peaks at 0.62 eV. Of that relaxation, 0.05 eV is the correction for the cell's size, mostly for the ions' polarisation beyond it. The motion and its forces are only those within the cell. By the forces that set off that motion, the phonons' mean energy is 17 meV, and so the Huang–Rhys factor is 9.6. That makes the band 0.13 eV wide at half its height in the cold, and 0.22 eV at 300 K. The two states' parabolas cross 0.57 eV up, which is the classical barrier to capture without light. Any error in HSE06's gap passes into these energies. This capture is at the level (0/−1), 0.57 eV above the valence-band top and 0.79 eV below the conduction-band bottom. That isn't among the levels above, since the state at a charge of −1 misses being stable by 0.03 eV where it comes nearest. In that state, with one unpaired electron and 43% of the atoms' spin on two Ge, it has 4 Ge at 2.49 to 3.01 Å, where Se had 3 Ge at 2.56 Å. Stiff modes rule the phonons' mean energy, so the Huang–Rhys factor is a lower bound. In our tests in GaN, this method's emission peaks were 0.15 to 0.9 eV too low.", "At a charge of 0 at least one starting structure didn't settle, or rearranged the whole cell, and is left out. No run was made at a positive charge, since the search stops where PBEsol shows no level of the defect's own for more holes, so such a state isn't ruled out.", "The remaining notes are on the crystal's structure and ground state.", "The crystal lies 29 meV per atom above another structure of this formula, one from Alexandria in space group R-3m.", "At its size, the gap in r²SCAN+rVV10 is typically 20 to 40% too narrow, by our tests, and can be under half the real one."]}, "run_times": {"this_property": ["Our DFT code, r²SCAN single point, 2 runs (8 atoms): 8 s (60 k-points) and 13 s (210 k-points) on 4 vCPUs (AMD EPYC).", "Our DFT code, r²SCAN single point with band energies, 3 runs (8 atoms): from 5 s (120 k-points, bands at 4 k-points) to 14 s (60 k-points, bands at 84 k-points) on 4 vCPUs (AMD EPYC), summing to 28 s.", "Our DFT code, HSE06 single point with band energies (8 atoms, 108 k-points, bands at 6 k-points): 1.9 min on 16 vCPUs (AMD EPYC).", "Our DFT code, r²SCAN DFPT Γ-point phonons, permittivity and Born charges with their ground state (8 atoms, 120 k-points, 576-point k-mesh for the density and further k-points of its own for the field's response): 93 s on 16 vCPUs (AMD EPYC).", "pydefect, finite-size charge corrections, 10 runs: 2 to 3 s each on 4 vCPUs (AMD EPYC), summing to 25 s.", "Its runs, timed or not, include those on the perfect crystal, and any on an element, but not those behind its hull of competing phases."]}}